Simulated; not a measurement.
{"what": "The passage of one Ag atom through graphene with a single C vacancy, at 2% biaxial tension.", "series": ["Metals through graphene with a single C vacancy, at 2% biaxial tension (the metal changes)", "Ag through graphene with a single C vacancy, under biaxial tension (the strain changes)"], "method": "Plane-wave PAW DFT in our DFT code, with a smooth cutoff about 420 eV, Gaussian smearing of 0.05 eV, a dipole correction and a search for lower electronic states at each minimum and top. Structures, and every value that names no other method, are from r²SCAN+rVV10 on a shifted 2×2 k-mesh, at its own lattice constant. The values of HSE06+rVV10, rev-vdW-DF2, RPBE are single points at those structures, and not their own minima or saddles. HSE06's rVV10 has our DFT code's own fitted damping. RPBE has no dispersion. Each value under energies includes the change that r²SCAN+rVV10 gave on a shifted 4×4 k-mesh. The periodic cell is neutral, with one guest, and the sheet free-standing, with no substrate, metal film or field. Energies are static, with no zero-point or thermal terms, and with collinear spin and no spin–orbit coupling.", "search": "The learned potential PET-MAD-S 1.6 proposed the structures: it dropped the atom on up to ten spots of each face (or of one, where they're alike) and put it at 16 random places in the sheet, all within 2.3 Å of the defect's middle, and relaxed 10 ways through, of which 1 had its minima relaxed in DFT. The minima and tops given here were then relaxed in r²SCAN+rVV10, with every atom free and the cell fixed, the tops by a climbing elastic band. The atom was also dropped into the widest channel in r²SCAN+rVV10 itself. The path is the lowest over all those hops, which may be joined through copies by symmetry. Hops that looked far lower than the highest weren't climbed. No path was tried on which the atom stays behind in place of one of the sheet's, so a lower route may exist.", "lab_check": "The barriers are unchecked, as we found no measured one for a metal's passage through a known opening. Against related measurements, mostly on supported sheets or bulk crystals, r²SCAN+rVV10 missed two of our marks. Taking a top under the free atom's energy plus 0.3 eV as passable, it gave 4 of 5 reported outcomes (3 of them inferred with DFT's help), but not the only one that was blocked, Au at bilayer silica. For K on graphene it gave a binding 46% (0.46 eV) stronger, and a height just over 7% lower, than those on graphite, against marks of 25% and 7%. It met our marks on 6 bond lengths in graphene's holes (1.2% off on average; 4 are EXAFS fits of N-doped carbon powders) and on adatoms' sites and magnetism (5 of 6 right, but not Co's site).", "known_errors": "The search can miss a lower path or minimum. A second one, with other random starts and twice the effort, moved 5 of 58 random cases' barriers by over 0.1 eV: one down by 0.4 eV (53%), and four up by 8 to 14%. Another learned potential led DFT to a barrier over 0.1 eV lower in 2 of 27 (by 4 to 5%), and to such a deeper minimum in 1 of 28 (by 7% of its binding). Cells about twice as large moved 10 barriers by 0.05 eV on average (1.5% of their mean, but 45% of the smallest), and their binding energies by up to 7%, though the cases that depend most on the k-mesh weren't among them. In 4 cases VASP, on the same structures, differed by up to 0.02 eV in the barrier (at most 8%) and up to 0.13 eV in the binding energy (29% of that one).", "definitions": "A minimum counts if the guest has pulled none of the sheet's atoms from its place and lies within 3.1 Å of the defect's axis, or else only where no other was found. A landing is the lowest such one that an atom dropped from that side relaxed into, which can lie within the sheet, or at which the proposed paths stopped at over 0.5 Å from the middle on that side, if the way from there has the same top. A barrier is the path's top over that landing, so it leaves out the energy to get away again afterwards. The binding energy is the free atom's and the empty sheet's, less that of the deepest minimum that counts, which needn't lie on the path. A height is over the sheet's middle plane, as that lies about the atom. The solid metal is fcc Ag.", "empty_sheet": {"cell": "C71", "unstrained_lattice_constant_A": 2.455, "faces_are_alike": true, "widest_straight_channel_radius_to_the_nuclei_A": 1.55, "buckling_A": 0.01, "cell_moment_muB": {"r²SCAN+rVV10": 2.0, "HSE06+rVV10": 2.0, "rev-vdW-DF2": 2.0, "RPBE": 2.0}, "work_function_of_the_upper_face_eV": 4.54, "about": "This is the lowest form that was found from starts near the plain cut. One whose atoms have hopped to other sites could be lower.", "largest_move_as_the_opening_relaxed_A": 0.15}, "free_atom_moment_muB": {"r²SCAN+rVV10": 1.0, "HSE06+rVV10": 1.0, "rev-vdW-DF2": 1.0, "RPBE": 1.0}, "energies": {"barrier_from_above_eV": {"r²SCAN+rVV10": 2.39, "HSE06+rVV10": 2.39, "rev-vdW-DF2": 2.35, "RPBE": 2.63}, "binding_energy_eV": {"r²SCAN+rVV10": 2.45, "HSE06+rVV10": 2.32, "rev-vdW-DF2": 2.31, "RPBE": 1.55}, "top_over_the_free_atom_eV": {"r²SCAN+rVV10": -0.06, "HSE06+rVV10": 0.07, "rev-vdW-DF2": 0.04, "RPBE": 1.07}, "deepest_minimum_over_the_solid_metal_eV": {"r²SCAN+rVV10": 0.71}, "top_over_the_solid_metal_eV": {"r²SCAN+rVV10": 3.1}, "deepest_minimum_over_an_adatom_on_the_perfect_sheet_eV": {"r²SCAN+rVV10": -2.17, "HSE06+rVV10": -2.15, "rev-vdW-DF2": -2.14, "RPBE": -1.81}, "top_over_an_adatom_on_the_perfect_sheet_eV": {"r²SCAN+rVV10": 0.22, "HSE06+rVV10": 0.25, "rev-vdW-DF2": 0.21, "RPBE": 0.82}}, "agreement": {"barrier_from_above": "The 4 functionals span 0.28 eV (12% of r²SCAN+rVV10's value), and agree on the sign.", "binding_energy": "The 4 functionals span 0.90 eV (37% of r²SCAN+rVV10's value), and agree on the sign.", "top_over_the_free_atom": "The 4 functionals span 1.13 eV, and differ in sign."}, "rates": {"about": "log₁₀ of the passages a second of an atom at the upper landing, by Arrhenius's law with an assumed, and not calculated, attempt frequency of 10¹³ per second. It leaves out getting away on the far side, and the atom's leaving by easier ways.", "at_100_C": {"r²SCAN+rVV10": -19.3, "HSE06+rVV10": -19.3, "rev-vdW-DF2": -18.7, "RPBE": -22.5, "spread_in_decades": 3.8}, "at_400_C": {"r²SCAN+rVV10": -4.9, "HSE06+rVV10": -4.9, "rev-vdW-DF2": -4.6, "RPBE": -6.7, "spread_in_decades": 2.1}}, "landing_from_above": {"height_A": 1.52, "nearest_neighbours_A": {"C": [2.13, 2.15, 2.15]}, "guest_hirshfeld_moment_muB": 0.15, "guest_bader_charge_e": 0.49, "largest_move_of_a_sheet_atom_A": 0.26, "cell_moment_muB": {"r²SCAN+rVV10": 1.0, "HSE06+rVV10": 1.0, "rev-vdW-DF2": 1.0, "RPBE": 1.0}, "work_function_of_the_upper_face_eV": 4.03}, "top_of_the_path": {"height_A": -0.0, "nearest_neighbours_A": {"C": [1.86, 1.86, 1.9, 2.4, 2.4]}, "guest_hirshfeld_moment_muB": 0.09, "guest_bader_charge_e": 0.57, "largest_move_of_a_sheet_atom_A": 0.78, "cell_moment_muB": {"r²SCAN+rVV10": 1.0, "HSE06+rVV10": 1.0, "rev-vdW-DF2": 1.0, "RPBE": 1.0}, "work_function_of_the_upper_face_eV": 4.46, "energy_of_bending_the_sheet_alone_eV": 2.31}, "path": {"about": "From above to below, in r²SCAN+rVV10, without the finer mesh. Energies count from the landing from above, and the images' include the smearing's entropy.", "steps": [{"minimum_eV": 0.0, "height_A": 1.52, "nearest_neighbours_A": {"C": [2.13, 2.15, 2.15]}}, {"hop": "climbed", "top_eV": 2.4, "images_height_A": [1.52, 1.45, 0.84, -0.0, -1.23, -1.52], "images_eV": [0.0, 0.15, 1.33, 2.4, 0.53, 0.0], "images_cell_moment_muB": [1.0, 1.0, 1.0, 1.0, 1.0, 1.0]}, {"minimum_eV": 0.0, "height_A": -1.52, "nearest_neighbours_A": {"C": [2.13, 2.15, 2.15]}}], "crosses_this_far_from_the_axis_A": 0.2}, "structures": {"about": "Cartesian positions in Å, from r²SCAN+rVV10, of the guest and of 24 of the sheet's atoms about its way.", "cell": [[15.023, 0.0, 0.0], [-7.512, 13.01, 0.0], [0.0, 0.0, 14.0]], "empty": ["C 1.31 -0.76 0.00", "C -1.23 2.18 0.00", "C 0.05 1.59 0.00", "C -1.24 3.63 0.00", "C 1.23 -2.16 0.00", "C 2.50 -2.89 0.00", "C 2.49 0.01 0.00", "C 3.75 -0.72 0.00", "C 1.28 2.21 0.00", "C 2.52 1.47 0.00", "C 0.01 4.36 0.00", "C 1.27 3.66 0.00", "C 3.75 -2.16 0.00", "C 3.76 2.17 0.00", "C -3.77 -0.74 0.00", "C -3.77 -2.18 0.00", "C -2.53 -2.93 0.00", "C -2.50 -0.02 0.00", "C -1.35 -0.83 0.00", "C -3.74 2.16 0.00", "C -2.49 1.44 0.00", "C 0.00 -4.34 0.00", "C -1.28 -2.21 0.00", "C -0.01 -2.92 0.00"], "landing_from_above": ["Ag 0.00 0.06 1.63", "C 1.42 -0.79 0.24", "C -1.27 2.18 0.06", "C 0.00 1.58 0.14", "C -1.26 3.63 0.01", "C 1.28 -2.18 0.10", "C 2.53 -2.91 0.02", "C 2.57 0.00 0.09", "C 3.81 -0.73 0.01", "C 1.27 2.18 0.06", "C 2.53 1.45 0.04", "C 0.00 4.34 0.00", "C 1.26 3.63 0.01", "C 3.78 -2.18 0.00", "C 3.77 2.17 0.00", "C -3.81 -0.73 0.01", "C -3.78 -2.18 0.00", "C -2.53 -2.91 0.02", "C -2.57 0.00 0.09", "C -1.42 -0.79 0.24", "C -3.77 2.17 0.00", "C -2.53 1.45 0.04", "C 0.00 -4.33 0.01", "C -1.28 -2.19 0.10", "C 0.00 -2.89 0.08"], "top_of_the_path": ["Ag 0.21 0.12 0.00", "C 1.55 -0.97 0.71", "C -1.32 2.32 -0.41", "C -0.06 1.82 -0.71", "C -1.30 3.72 -0.20", "C 1.35 -2.30 0.41", "C 2.58 -2.98 0.20", "C 2.58 -0.06 0.29", "C 3.83 -0.76 0.14", "C 1.24 2.27 -0.29", "C 2.48 1.43 0.00", "C -0.01 4.40 -0.14", "C 1.26 3.69 -0.14", "C 3.80 -2.21 0.15", "C 3.73 2.16 0.00", "C -3.80 -0.73 -0.07", "C -3.77 -2.18 0.00", "C -2.53 -2.93 0.07", "C -2.56 0.00 -0.14", "C -1.43 -0.83 0.00", "C -3.77 2.18 -0.15", "C -2.53 1.48 -0.26", "C 0.00 -4.36 0.15", "C -1.28 -2.22 0.13", "C 0.02 -2.94 0.26"]}, "run_times": ["relaxation with r²SCAN+rVV10 in our DFT code (2 atoms): 4 s on 8 vCPUs (AMD EPYC).", "starting structures, relaxed by the learned potential PET-MAD-S 1.6 (71 atoms): 61 s on 4 vCPUs (AMD EPYC).", "r²SCAN+rVV10 relaxations in our DFT code, with searches for lower electronic states, 17 runs (71 to 72 atoms): 140 to 906 s each on 16 vCPUs (AMD EPYC, AMD EPYC 9755, Intel Xeon).", "a search for resting places and paths, by the learned potential PET-MAD-S 1.6 (72 atoms): 284 s on 8 vCPUs (Intel Xeon).", "r²SCAN+rVV10 climbing elastic band in our DFT code, with a search for lower electronic states at its top (72 atoms): 1,310 s on 16 vCPUs (Intel Xeon).", "single points in our DFT code, with searches for lower electronic states, by r²SCAN+rVV10, rev-vdW-DF2, RPBE, 4 runs (1 to 72 atoms): 34 to 1,197 s each on 16 vCPUs (AMD EPYC, AMD EPYC 9755, Intel Xeon).", "HSE06+rVV10 single point in our DFT code, started from r²SCAN+rVV10's, with searches for lower electronic states, 3 runs (71 to 72 atoms): 27 to 59 s each on one H100.", "single points in our DFT code, with searches for lower electronic states, by r²SCAN+rVV10 (71 atoms): 131 s on 16 vCPUs (AMD EPYC).", "HSE06+rVV10 single point in our DFT code, started from r²SCAN+rVV10's, with searches for lower electronic states (1 atoms): 17 s on one H200.", "r²SCAN+rVV10 relaxation of the solid metal in our DFT code (1 atoms): 7 s on 8 vCPUs (AMD EPYC)."]}